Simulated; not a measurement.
{"material": "amorphous Al₇₉La₁₄B₇ oxynitride with 10% N", "nominal_atomic_percent": {"Al": 32.53, "B": 2.88, "La": 5.76, "N": 5.88, "O": 52.94}, "how_its_cells_were_made": "The learned potential PET-MAD-S 1.6 cooled 6 melts of about 102 atoms (starting temperature 3200 to 3700 K) at 89 to 100 K/ps, with its pressure corrected to DFT's, to 45% of their starting temperature, and then to 300 K in a few ps. VASP, in r²SCAN+rVV10 without spin, then relaxed each glass's atoms and volume at 0 K. Springs kept the hot anions from pairing. So fast a quench leaves more disorder than a real glass has, and the composition may really crystallise or unmix.", "caution": "Some of these results are doubtful; see the notes after them.", "cell": "Number 4 of 6. One cell's values scatter about the glass's.", "atoms_in_the_cell": {"Al": 33, "B": 3, "La": 6, "N": 6, "O": 54}, "structure": {"method": "A learned potential's quench, last relaxed in r²SCAN+rVV10 by our DFT code.", "cubic_cell_side_angstrom": 10.632, "positions_angstrom": {"Al": [[9.0, 2.99, 0.33], [1.39, 1.61, 10.02], [2.44, 6.3, 5.77], [7.6, 3.02, 7.93], [10.1, 4.95, 6.18], [7.41, 9.75, 7.47], [3.34, 5.38, 0.3], [3.95, 8.54, 0.75], [5.26, 6.82, 9.14], [8.38, 0.53, 3.35], [0.79, 4.49, 9.32], [5.94, 6.72, 1.24], [9.65, 2.05, 5.28], [7.29, 4.02, 2.26], [5.2, 7.62, 5.96], [9.76, 1.44, 8.15], [2.91, 2.59, 2.02], [10.52, 3.34, 3.12], [6.52, 2.38, 5.08], [6.14, 4.14, 9.81], [5.15, 0.55, 2.09], [0.38, 10.42, 4.02], [10.03, 9.61, 8.73], [9.48, 7.61, 2.21], [9.99, 0.32, 1.01], [2.23, 10.44, 1.85], [0.85, 6.38, 3.6], [6.81, 5.47, 6.54], [1.99, 1.68, 4.67], [2.9, 9.18, 5.04], [0.19, 5.67, 0.99], [5.88, 10.04, 4.86], [5.28, 1.01, 9.38]], "B": [[1.39, 8.19, 1.08], [6.82, 9.07, 2.52], [4.06, 0.96, 5.89]], "La": [[9.69, 8.15, 5.77], [2.5, 9.52, 8.36], [3.71, 3.35, 7.8], [4.43, 4.82, 3.76], [8.87, 6.38, 9.1], [7.3, 9.55, 10.54]], "N": [[0.6, 0.51, 8.78], [5.43, 0.99, 5.63], [6.55, 10.33, 3.16], [4.58, 5.12, 9.58], [0.75, 7.38, 1.9], [2.15, 9.02, 0.38]], "O": [[8.0, 1.49, 4.86], [4.33, 1.92, 2.74], [3.33, 4.88, 6.19], [9.62, 9.67, 10.46], [1.63, 5.65, 10.41], [8.56, 5.87, 6.44], [3.92, 9.9, 1.91], [8.06, 8.59, 2.26], [8.99, 3.55, 2.12], [5.92, 2.61, 8.84], [9.32, 9.88, 4.24], [6.62, 3.61, 6.41], [3.38, 4.17, 1.53], [4.11, 6.77, 1.16], [9.27, 6.6, 0.78], [3.29, 7.75, 6.4], [1.15, 8.9, 4.86], [8.6, 2.24, 9.3], [6.34, 10.52, 8.55], [0.47, 10.21, 2.16], [2.35, 1.34, 0.9], [3.31, 10.46, 6.24], [2.28, 0.15, 3.75], [6.4, 5.53, 2.33], [8.99, 10.59, 7.46], [3.61, 1.01, 8.9], [0.68, 6.13, 5.56], [0.33, 8.35, 7.98], [0.06, 4.96, 7.85], [4.48, 8.36, 9.65], [5.87, 8.42, 1.71], [6.44, 3.34, 3.63], [4.62, 8.8, 4.63], [6.73, 8.97, 6.03], [8.38, 0.67, 1.55], [1.84, 3.14, 9.25], [10.06, 4.42, 10.43], [10.12, 3.75, 4.88], [10.52, 1.91, 0.45], [8.25, 8.53, 8.47], [5.83, 6.14, 5.16], [7.17, 3.64, 0.5], [9.15, 2.62, 6.96], [9.73, 6.94, 3.78], [2.62, 6.41, 4.0], [3.3, 2.13, 5.73], [5.87, 6.82, 7.49], [6.67, 6.88, 10.28], [0.53, 4.92, 2.55], [1.73, 2.81, 3.35], [0.55, 1.1, 5.53], [5.68, 0.63, 0.41], [10.03, 1.58, 3.45], [7.32, 4.7, 8.53]]}}, "density": {"method": "The volume that VASP's r²SCAN+rVV10 gave after the learned potential's quench.", "known_error": "It was 4% from the measured density (root mean square) in 45 oxide glasses and dense films.", "g_per_cm3": 3.74}, "thermal_conductivity": {"method": "Calculated by the harmonic theory of Allen and Feldman, in r²SCAN+rVV10 without spin, by our plane-wave PAW DFT code. That relaxed the cell's atoms again at its volume, to 0.003 eV/Å, and found its force constants by perturbation theory, at 500 eV and Γ. They were interpolated to 4×4×4 wavevectors, with the long-ranged forces of the Born charges. A mode's diffusivity sums its couplings to the others by the heat flux, and we gave that sum's delta function a Gaussian's standard deviation of 1.4 meV, which is four spacings of the lower half of the modes. The modes have Bose–Einstein statistics, and the structure is frozen at every temperature. Anharmonicity, the long free paths of sound waves, any electrons' heat and a film's interfaces are left out.", "known_error": "It usually reads low, and it failed its check on films. For about 55 bulk oxide glasses at room temperature, it gave a median 0.8 of the measured value, and 0.65 to 1.1 for eight in ten. About a quarter of those were measured as diffusivities, which we multiplied by our own heat capacities. For 19 oxide and nitride films the median was 0.8 too, but that range was 0.5 to 1.6, and it predicted the changes between one laboratory's films no better than assuming none. In–Zn and In–Ga–Zn oxides read 0.45 to 0.75, and no oxide of Hf or Zr could be checked. Other temperatures are nearly unchecked, and the cold values can be much lower still, as Si₃N₄'s was at 100 K.", "at_300_k_w_per_m_k": 1.1, "along_x_y_and_z_at_300_k_w_per_m_k": [1.15, 1.08, 1.05], "by_temperature_w_per_m_k": {"100 K": 0.44, "150 K": 0.677, "200 K": 0.859, "250 K": 0.995, "300 K": 1.1, "400 K": 1.22, "500 K": 1.3, "600 K": 1.34}}, "dielectric_response": {"method": "Perturbation theory in r²SCAN+rVV10 by our DFT code, on a shifted 2×2×2 mesh, with the ions' part from the harmonic modes at Γ. One soft mode can dominate that part in a cell.", "known_error": "These weren't themselves checked against measurements. In 356 oxide cells both constants were a median 2% above those of a method in VASP, whose static constant erred by about 25% against measured oxides. That one was 1.6 to 1.8 times too high for five of nine films with much La or Zr, and only 0.4 to 0.6 of the four highest measured constants, those of Nb₂O₅, SrTa₂O₆, LaLuO₃ and a bismuth borate.", "electronic_dielectric_constant": 3.18, "static_dielectric_constant": 11.4, "mean_born_charges_e": {"Al": 2.73, "B": 1.86, "La": 3.98, "N": -2.17, "O": -1.97}}, "notes_on_the_results": {"caution": ["In this cell, as last relaxed in r²SCAN+rVV10 by our DFT code, boron has only two neighbours within 2 Å at 1 of 3 sites. The learned potential's fast quench often leaves such atoms, which a real glass needn't have. In r²SCAN+rVV10, cells with them typically have a harmonic mode at 1,800 to 2,100 cm⁻¹, which cells without them lack."]}, "run_times": ["r²SCAN+rVV10 relaxation, perturbation theory with a field and Allen–Feldman sums in our DFT code (102 atoms): 321 s on 16 vCPUs (AMD EPYC)."]}